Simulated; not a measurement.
{"formula": "HfPdPtZn", "space_group": "I-4m2", "property": "Bader charges", "method": {"name": "r²SCAN, with Bader's analysis of the density", "program": "our DFT code", "known_error": "In our tests on over 100 crystals, our DFT code's and VASP's mean charges of an element differed by 0.01 e in the median, and by about 0.3 e at most, in perchlorates, where our DFT code's match a calculation with all the electrons."}, "notes": ["A Bader charge is not an oxidation state: in a salt it's usually smaller, and in an alloy it also counts how the atoms share the space.", "Our own script averages the atoms' charges, and gives any maximum of the density on a bond between two like atoms of a non-metal or metalloid to those atoms.", "Electrons between the atoms, as in an electride, count as an atom's unless the density has a maximum there.", "The values leave out spin–orbit coupling."], "values": {"mean_charges_e": {"Hf": 1.8, "Pd": -0.68, "Pt": -1.33, "Zn": 0.21}, "mean_basin_volumes_Å3": {"Hf": 12.4, "Pd": 17.4, "Pt": 21.1, "Zn": 12.4}}, "structure": {"cell": {"a": 4.074, "c": 7.642}, "sites": [["Hf", "2a", 0, 0, 0], ["Pd", "2c", 0, 0.5, 0.25], ["Pt", "2d", 0, 0.5, 0.75], ["Zn", "2b", 0, 0, 0.5]], "relaxed_in": "r²SCAN", "starting_structure": "a calculated one from the Alexandria database"}, "ground_state": {"method": "r²SCAN", "program": "our DFT code", "energy_above_hull_meV_per_atom": 56, "magnetic_order": "none"}, "run_times": {"this_property": ["Our DFT code, r²SCAN single point with Bader charges (4 atoms, 3,456 k-points): 44 s on 4 vCPUs (AMD EPYC)."]}}